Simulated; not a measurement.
{"formula": "AgCo4Se8", "space_group": "F-43m", "property": "orbital make-up of the electronic states", "method": {"name": "r²SCAN, with Löwdin's projections of the states", "program": "our DFT code", "known_error": "In our tests on 61 crystals, our DFT code and VASP agreed within 0.05 eV on a centre and 1 point on a share nine times in ten, but another choice of orbitals often changes a share by 10 to 60% of itself, and typically moves a centre by 0.1 eV, or by 0.3 for an early metal's d and 0.7 for a metal's p."}, "notes": ["Our DFT code projects the states on free atoms' orbitals, made orthogonal by Löwdin's method, and our own script averages over energy, so counts and shares are approximate.", "A shell's centre is the mean energy of the middle 80% of its filled states, over all its element's atoms, and its marks are the means around their 10% and 90% points. Its count includes its share of the bonds, so a formally empty shell has one too.", "Energies are from the Fermi level, and states are counted down to −12 eV, or −17 for Se 4p. A shell may have gaps between its marks, so its centre is a mean and needn't be a level. Weight in a distant band can pull a mark far out, and the centre too.", "Densities of states are of both spins, and are converged to about 5%, except beside narrow peaks and in dips. Those at the Fermi level are averaged over about 0.1 eV, so beside a steep edge they take in its tail.", "The rest of the states lies in shells that aren't named, such as most elements' outer s, or in no orbital, as between the atoms. Most metals' empty p shells aren't projected on, so their neighbours' counts and shares take in part of that weight.", "These states are calculated without spin–orbit coupling, which would split Se 4p."], "values": {"filled_shells": {"Ag 4d": {"electrons_per_atom": 9.6, "centre_eV": -4.69, "lower_mark_eV": -5.9, "upper_mark_eV": -2.7}, "Co 3d": {"electrons_per_atom": 7.7, "centre_eV": -1.63, "lower_mark_eV": -3.8, "upper_mark_eV": -0.6}, "Se 4p": {"electrons_per_atom": 4.4, "centre_eV": -3.44, "lower_mark_eV": -5.9, "upper_mark_eV": -0.9}}, "states_at_the_fermi_level_per_eV_per_atom": 0.65, "mean_states_per_eV_per_atom_in_ranges_from_the_fermi_level": {"−1.5 to 0 eV": 1.28, "−0.3 to 0 eV": 0.43, "0 to 0.3 eV": 0.53, "0 to 1.5 eV": 0.32}, "shares_at_the_fermi_level_percent": {"Se 4p": 59, "Co 3d": 35, "Ag 4d": 3, "the rest": 3}, "states_at_the_fermi_level_per_eV_per_atom_of_its_element": {"Ag 4d": 0.26, "Co 3d": 0.74, "Se 4p": 0.62}}, "structure": {"cell": {"a": 10.073}, "sites": [["Ag", "4a", 0, 0, 0], ["Co", "16e", 0.3775, 0.3775, 0.3775], ["Se", "16e", 0.1422, 0.1422, 0.1422], ["Se", "16e", 0.6118, 0.6118, 0.6118]], "relaxed_in": "r²SCAN", "starting_structure": "a calculated one from the Alexandria database"}, "ground_state": {"method": "r²SCAN", "program": "our DFT code", "energy_above_hull_meV_per_atom": 46, "magnetic_order": "none"}, "notes_on_the_results": {"notes": ["Within 1.5 eV of the Fermi level the density of states, per eV and atom and averaged over about 0.1 eV, is highest (2.61) at −1.05 eV. It stays above half of that from −1.28 to −0.58 eV. Within 1.5 eV of the Fermi level it is lowest (0.006) at +0.70 eV."]}, "run_times": {"this_property": ["Our DFT code, r²SCAN single point with density of states (13 atoms, 6×6×6 k-mesh, 12×12×12 k-mesh for the density of states): 20 s on 16 vCPUs (AMD EPYC)."]}}